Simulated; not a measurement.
{"formula": "BaSn5", "space_group": "P6/mmm", "property": "relaxed structure and ground state", "method": {"name": "rVV10", "program": "VASP 6.6.1", "in_general": "The crystal is relaxed with density functional theory in VASP, a plane-wave PAW code, using rVV10, a nonlocal van der Waals functional, with spin. DFT starts from a learned potential's guess (PET-MAD or PET-OMat) where that lies near the starting structure, and from the starting structure too where the guess goes far. A few collinear magnetic orders are tried wherever a moment survives, and the relaxation keeps the starting symmetry unless such an order lowers it. All this is at 0 K, for perfectly ordered crystals, without zero-point energy, spin–orbit coupling or a Hubbard U. VASP gives the energies, forces and stresses, and our own optimiser moves the atoms and the cell, with the stress corrected for the finite cutoff."}, "values": {"volume_Å3_per_atom": 31.45, "density_g_per_cm3": 6.43, "formation_energy_eV_per_atom": -0.318, "band_gap_eV": 0.0, "magnetic_order": "none"}, "structure": {"cell": {"a": 5.485, "c": 7.242}, "sites": [["Ba", "1a", 0, 0, 0], ["Sn", "1b", 0, 0, 0.5], ["Sn", "4h", "1/3", "2/3", 0.2881]], "relaxed_in": "rVV10", "starting_structure": "a calculated one from the Materials Project", "before_relaxation": {"space_group": "P6/mmm", "cell": {"a": 5.387, "c": 7.313}, "sites": [["Ba", "1a", 0, 0, 0], ["Sn", "1b", 0, 0, 0.5], ["Sn", "4h", "1/3", "2/3", 0.296]]}}, "notes_on_the_results": {"notes": ["Relaxed BaSn₅: space group P6/mmm, 6 atoms in the primitive cell, 31.45 Å³ per atom, 6.43 g/cm³", "Neighbours: Ba has 14 Sn (2 at 3.62 and 12 at 3.79 Å). Sn1 has 12 Sn at 3.52 Å and 2 Ba at 3.62 Å. Sn2 has 7 Sn (1 at 3.07, 3 at 3.17 and 3 at 3.52 Å) and 3 Ba at 3.79 Å.", "Formation energy: −0.318 eV per atom, from bcc Ba (space group Im-3m) and grey Sn (space group Fd-3m).", "Magnetism: no moments survive from a start with parallel spins.", "Band gap (rVV10): none, so it is a metal. The density of states at the Fermi level, averaged over about 0.1 eV, is 0.58 per eV per atom."]}, "run_times": {"this_calculation": ["VASP, rVV10 single point, 2 runs (6 atoms): 35 s (48 k-points, spin-polarised, light settings) and 52 s (294 k-points) on 16 vCPUs.", "The learned potential PET-OMat, finite-difference Hessian to precondition DFT's relaxation, 2 runs (6 atoms): 11 to 13 s each on 4 vCPUs (AMD EPYC).", "VASP, rVV10 relaxation, 2 runs (6 atoms): 3.6 min (144 k-points, 4 steps) and 6.6 min (294 k-points, 6 steps) on 16 vCPUs (AMD EPYC).", "VASP, rVV10 single point with band energies (6 atoms, 294 k-points, bands at 78 k-points): 2.7 min on 16 vCPUs (AMD EPYC).", "Together these used 3.8 vCPU-hours."]}}